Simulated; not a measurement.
{"formula": "AgB2O4", "space_group": "I-42d", "property": "infrared spectrum", "method": {"name": "r²SCAN, from the harmonic vibrations at Γ and the Born charges, with those charges from Berry phases, and with the electronic permittivity in HSE06", "program": "dft", "known_error": "In our tests of r²SCAN on 200 measured infrared and Raman lines of 41 crystals, half of the frequencies were within 1.6% and nine in ten within 7%, soft ones worst, but no intensity was compared with a measurement; none of those tests was on a magnet."}, "notes": ["In our tests HSE06's electronic permittivity was 5% below the measured one in MnO, and 7 to 25% below PBEsol+U's in four oxides.", "By symmetry, the optical modes are 13A1 + 14B1, seen in Raman spectra alone; 17B2 + 31E, seen in both Raman and infrared spectra; and 17A2, seen in neither.", "Only a few kinds of bond are examined in naming a mode's motion, so it may also stretch others.", "The magnetic order has less symmetry than the atoms, and the modes are averaged over its domains, so any splitting that it causes is left out.", "The lines are at their harmonic, transverse frequencies. Stability away from Γ wasn't calculated. Intensities are areas, averaged over directions and for a mole of the formula as it's written. A relative one has the largest as 100, and is null where symmetry forbids the line. Brackets give the direction of the field that is absorbed. Only the main shares of the kinetic energy are given.", "The remaining notes are on the crystal's structure and ground state.", "r²SCAN can choose the wrong magnetic order, or give one to a crystal that really has none."], "caution": "The crystal's structure or ground state is in some doubt; see the notes after the results.", "values": {"infrared_active_lines": 48, "strongest_line_cm-1": 925, "its_intensity_km_per_mol": 1324, "total_intensity_km_per_mol": 7072, "highest_polar_longitudinal_frequency_cm-1": 1172, "lines": [{"frequency_cm-1": 78, "symmetry": "B2 (∥ c)", "relative_intensity": 0, "raman_active": true, "kinetic_energy": "Ag 91%"}, {"frequency_cm-1": 83, "symmetry": "A2", "relative_intensity": null, "raman_active": false, "kinetic_energy": "Ag 93%"}, {"frequency_cm-1": 91, "symmetry": "B1", "relative_intensity": null, "raman_active": true, "kinetic_energy": "Ag 100%"}, {"frequency_cm-1": 95, "symmetry": "E (⊥ c)", "relative_intensity": 0, "raman_active": true, "kinetic_energy": "Ag 92%"}, {"frequency_cm-1": 96, "symmetry": "B2 (∥ c)", "relative_intensity": 0, "raman_active": true, "kinetic_energy": "Ag 91%"}, {"frequency_cm-1": 144, "symmetry": "E (⊥ c)", "relative_intensity": 0, "raman_active": true, "kinetic_energy": "Ag 86%"}, {"frequency_cm-1": 147, "symmetry": "A2", "relative_intensity": null, "raman_active": false, "kinetic_energy": "O 77%"}, {"frequency_cm-1": 155, "symmetry": "A2", "relative_intensity": null, "raman_active": false, "kinetic_energy": "Ag 86%"}, {"frequency_cm-1": 163, "symmetry": "E (⊥ c)", "relative_intensity": 0, "raman_active": true, "kinetic_energy": "Ag 84%"}, {"frequency_cm-1": 169, "symmetry": "E (⊥ c)", "relative_intensity": 0, "raman_active": true, "kinetic_energy": "Ag 92%"}, {"frequency_cm-1": 173, "symmetry": "B2 (∥ c)", "relative_intensity": 2, "raman_active": true, "kinetic_energy": "O 65%, Ag 21%"}, {"frequency_cm-1": 187, "symmetry": "A1", "relative_intensity": null, "raman_active": true, "kinetic_energy": "Ag 92%"}, {"frequency_cm-1": 189, "symmetry": "B1", "relative_intensity": null, "raman_active": true, "kinetic_energy": "Ag 87%"}, {"frequency_cm-1": 217, "symmetry": "A2", "relative_intensity": null, "raman_active": false, "kinetic_energy": "O 95%"}, {"frequency_cm-1": 218, "symmetry": "B2 (∥ c)", "relative_intensity": 0, "raman_active": true, "kinetic_energy": "O 94%"}, {"frequency_cm-1": 222, "symmetry": "E (⊥ c)", "relative_intensity": 0, "raman_active": true, "kinetic_energy": "O 79%"}, {"frequency_cm-1": 228, "symmetry": "B2 (∥ c)", "relative_intensity": 2, "raman_active": true, "kinetic_energy": "O 70%, Ag 22%"}, {"frequency_cm-1": 236, "symmetry": "E (⊥ c)", "relative_intensity": 6, "raman_active": true, "kinetic_energy": "O 63%, Ag 26%"}, {"frequency_cm-1": 272, "symmetry": "E (⊥ c)", "relative_intensity": 3, "raman_active": true, "kinetic_energy": "O 74%"}, {"frequency_cm-1": 286, "symmetry": "A2", "relative_intensity": null, "raman_active": false, "kinetic_energy": "O 83%, B 15%"}, {"frequency_cm-1": 290, "symmetry": "B2 (∥ c)", "relative_intensity": 4, "raman_active": true, "kinetic_energy": "O 72%"}, {"frequency_cm-1": 304, "symmetry": "A1", "relative_intensity": null, "raman_active": true, "kinetic_energy": "O 79%, B 21%"}, {"frequency_cm-1": 320, "symmetry": "E (⊥ c)", "relative_intensity": 0, "raman_active": true, "kinetic_energy": "O 89%"}, {"frequency_cm-1": 336, "symmetry": "B1", "relative_intensity": null, "raman_active": true, "kinetic_energy": "O 78%"}, {"frequency_cm-1": 345, "symmetry": "A2", "relative_intensity": null, "raman_active": false, "kinetic_energy": "O 87%"}, {"frequency_cm-1": 351, "symmetry": "B1", "relative_intensity": null, "raman_active": true, "kinetic_energy": "O 97%"}, {"frequency_cm-1": 359, "symmetry": "E (⊥ c)", "relative_intensity": 2, "raman_active": true, "kinetic_energy": "O 85%"}, {"frequency_cm-1": 373, "symmetry": "A1", "relative_intensity": null, "raman_active": true, "kinetic_energy": "O 88%"}, {"frequency_cm-1": 388, "symmetry": "B2 (∥ c)", "relative_intensity": 0, "raman_active": true, "kinetic_energy": "O 92%"}, {"frequency_cm-1": 390, "symmetry": "E (⊥ c)", "relative_intensity": 0, "raman_active": true, "kinetic_energy": "O 82%"}, {"frequency_cm-1": 403, "symmetry": "E (⊥ c)", "relative_intensity": 0, "raman_active": true, "kinetic_energy": "O 84%"}, {"frequency_cm-1": 441, "symmetry": "E (⊥ c)", "relative_intensity": 0, "raman_active": true, "kinetic_energy": "O 81%"}, {"frequency_cm-1": 444, "symmetry": "A1", "relative_intensity": null, "raman_active": true, "kinetic_energy": "O 93%"}, {"frequency_cm-1": 448, "symmetry": "B2 (∥ c)", "relative_intensity": 0, "raman_active": true, "kinetic_energy": "O 91%"}, {"frequency_cm-1": 463, "symmetry": "E (⊥ c)", "relative_intensity": 0, "raman_active": true, "kinetic_energy": "O 87%"}, {"frequency_cm-1": 472, "symmetry": "A2", "relative_intensity": null, "raman_active": false, "kinetic_energy": "O 92%"}, {"frequency_cm-1": 493, "symmetry": "A2", "relative_intensity": null, "raman_active": false, "kinetic_energy": "O 74%, B 25%"}, {"frequency_cm-1": 495, "symmetry": "B1", "relative_intensity": null, "raman_active": true, "kinetic_energy": "O 79%, B 19%"}, {"frequency_cm-1": 539, "symmetry": "E (⊥ c)", "relative_intensity": 1, "raman_active": true, "kinetic_energy": "O 74%, B 24%"}, {"frequency_cm-1": 546, "symmetry": "A2", "relative_intensity": null, "raman_active": false, "kinetic_energy": "O 57%, B 43%"}, {"frequency_cm-1": 551, "symmetry": "E (⊥ c)", "relative_intensity": 0, "raman_active": true, "kinetic_energy": "O 67%, B 33%"}, {"frequency_cm-1": 556, "symmetry": "A1", "relative_intensity": null, "raman_active": true, "kinetic_energy": "O 80%, B 17%"}, {"frequency_cm-1": 572, "symmetry": "B2 (∥ c)", "relative_intensity": 0, "raman_active": true, "kinetic_energy": "O 60%, B 40%"}, {"frequency_cm-1": 574, "symmetry": "B1", "relative_intensity": null, "raman_active": true, "kinetic_energy": "O 87%"}, {"frequency_cm-1": 576, "symmetry": "A2", "relative_intensity": null, "raman_active": false, "kinetic_energy": "O 77%, B 22%"}, {"frequency_cm-1": 593, "symmetry": "E (⊥ c)", "relative_intensity": 4, "raman_active": true, "kinetic_energy": "O 78%, B 20%"}, {"frequency_cm-1": 595, "symmetry": "B1", "relative_intensity": null, "raman_active": true, "kinetic_energy": "O 83%, B 16%"}, {"frequency_cm-1": 612, "symmetry": "A2", "relative_intensity": null, "raman_active": false, "kinetic_energy": "O 56%, B 44%"}, {"frequency_cm-1": 646, "symmetry": "E (⊥ c)", "relative_intensity": 0, "raman_active": true, "kinetic_energy": "O 75%, B 24%"}, {"frequency_cm-1": 650, "symmetry": "B1", "relative_intensity": null, "raman_active": true, "kinetic_energy": "O 82%, B 17%"}, {"frequency_cm-1": 655, "symmetry": "A1", "relative_intensity": null, "raman_active": true, "kinetic_energy": "O 88%"}, {"frequency_cm-1": 672, "symmetry": "B2 (∥ c)", "relative_intensity": 6, "raman_active": true, "kinetic_energy": "O 55%, B 45%"}, {"frequency_cm-1": 681, "symmetry": "A1", "relative_intensity": null, "raman_active": true, "kinetic_energy": "O 89%"}, {"frequency_cm-1": 692, "symmetry": "E (⊥ c)", "relative_intensity": 2, "raman_active": true, "kinetic_energy": "O 79%, B 21%"}, {"frequency_cm-1": 708, "symmetry": "B2 (∥ c)", "relative_intensity": 0, "raman_active": true, "kinetic_energy": "O 73%, B 26%"}, {"frequency_cm-1": 739, "symmetry": "A1", "relative_intensity": null, "raman_active": true, "kinetic_energy": "O 91%"}, {"frequency_cm-1": 746, "symmetry": "E (⊥ c)", "relative_intensity": 0, "raman_active": true, "kinetic_energy": "O 74%, B 25%"}, {"frequency_cm-1": 760, "symmetry": "B1", "relative_intensity": null, "raman_active": true, "kinetic_energy": "O 85%"}, {"frequency_cm-1": 766, "symmetry": "E (⊥ c)", "relative_intensity": 0, "raman_active": true, "kinetic_energy": "O 84%, B 16%"}, {"frequency_cm-1": 808, "symmetry": "B1", "relative_intensity": null, "raman_active": true, "kinetic_energy": "O 75%, B 25%"}, {"frequency_cm-1": 829, "symmetry": "E (⊥ c)", "relative_intensity": 67, "raman_active": true, "kinetic_energy": "O 56%, B 44%"}, {"frequency_cm-1": 835, "symmetry": "B2 (∥ c)", "relative_intensity": 10, "raman_active": true, "kinetic_energy": "O 53%, B 47%", "motion": "stretches B–O"}, {"frequency_cm-1": 842, "symmetry": "A2", "relative_intensity": null, "raman_active": false, "kinetic_energy": "O 50%, B 50%", "motion": "stretches B–O"}, {"frequency_cm-1": 842, "symmetry": "E (⊥ c)", "relative_intensity": 0, "raman_active": true, "kinetic_energy": "O 61%, B 39%", "motion": "stretches B–O"}, {"frequency_cm-1": 850, "symmetry": "A1", "relative_intensity": null, "raman_active": true, "kinetic_energy": "O 53%, B 47%", "motion": "stretches B–O"}, {"frequency_cm-1": 857, "symmetry": "B2 (∥ c)", "relative_intensity": 0, "raman_active": true, "kinetic_energy": "O 52%, B 48%", "motion": "stretches B–O"}, {"frequency_cm-1": 879, "symmetry": "A2", "relative_intensity": null, "raman_active": false, "kinetic_energy": "O 71%, B 29%", "motion": "stretches B–O"}, {"frequency_cm-1": 883, "symmetry": "E (⊥ c)", "relative_intensity": 58, "raman_active": true, "kinetic_energy": "B 52%, O 48%", "motion": "stretches B–O"}, {"frequency_cm-1": 888, "symmetry": "E (⊥ c)", "relative_intensity": 6, "raman_active": true, "kinetic_energy": "O 64%, B 36%", "motion": "stretches B–O"}, {"frequency_cm-1": 897, "symmetry": "B2 (∥ c)", "relative_intensity": 24, "raman_active": true, "kinetic_energy": "B 54%, O 46%", "motion": "stretches B–O"}, {"frequency_cm-1": 899, "symmetry": "A1", "relative_intensity": null, "raman_active": true, "kinetic_energy": "O 73%, B 27%", "motion": "stretches B–O"}, {"frequency_cm-1": 901, "symmetry": "A2", "relative_intensity": null, "raman_active": false, "kinetic_energy": "B 51%, O 49%", "motion": "stretches B–O"}, {"frequency_cm-1": 910, "symmetry": "E (⊥ c)", "relative_intensity": 27, "raman_active": true, "kinetic_energy": "B 53%, O 47%", "motion": "stretches B–O"}, {"frequency_cm-1": 923, "symmetry": "E (⊥ c)", "relative_intensity": 37, "raman_active": true, "kinetic_energy": "B 85%", "motion": "stretches B–O"}, {"frequency_cm-1": 925, "symmetry": "B2 (∥ c)", "relative_intensity": 100, "raman_active": true, "kinetic_energy": "B 79%, O 21%", "motion": "stretches B–O"}, {"frequency_cm-1": 949, "symmetry": "E (⊥ c)", "relative_intensity": 5, "raman_active": true, "kinetic_energy": "B 73%, O 26%", "motion": "stretches B–O"}, {"frequency_cm-1": 956, "symmetry": "B1", "relative_intensity": null, "raman_active": true, "kinetic_energy": "B 68%, O 32%", "motion": "stretches B–O"}, {"frequency_cm-1": 966, "symmetry": "A2", "relative_intensity": null, "raman_active": false, "kinetic_energy": "B 62%, O 38%", "motion": "stretches B–O"}, {"frequency_cm-1": 968, "symmetry": "B2 (∥ c)", "relative_intensity": 23, "raman_active": true, "kinetic_energy": "B 53%, O 47%", "motion": "stretches B–O"}, {"frequency_cm-1": 970, "symmetry": "A1", "relative_intensity": null, "raman_active": true, "kinetic_energy": "B 85%", "motion": "stretches B–O"}, {"frequency_cm-1": 975, "symmetry": "E (⊥ c)", "relative_intensity": 69, "raman_active": true, "kinetic_energy": "B 66%, O 34%", "motion": "stretches B–O"}, {"frequency_cm-1": 976, "symmetry": "A2", "relative_intensity": null, "raman_active": false, "kinetic_energy": "B 70%, O 30%", "motion": "stretches B–O"}, {"frequency_cm-1": 995, "symmetry": "B1", "relative_intensity": null, "raman_active": true, "kinetic_energy": "B 56%, O 44%", "motion": "stretches B–O"}, {"frequency_cm-1": 1020, "symmetry": "B1", "relative_intensity": null, "raman_active": true, "kinetic_energy": "B 75%, O 25%", "motion": "stretches B–O"}, {"frequency_cm-1": 1035, "symmetry": "E (⊥ c)", "relative_intensity": 3, "raman_active": true, "kinetic_energy": "B 54%, O 46%", "motion": "stretches B–O"}, {"frequency_cm-1": 1047, "symmetry": "B2 (∥ c)", "relative_intensity": 2, "raman_active": true, "kinetic_energy": "O 62%, B 38%", "motion": "stretches B–O"}, {"frequency_cm-1": 1051, "symmetry": "A1", "relative_intensity": null, "raman_active": true, "kinetic_energy": "B 85%, O 15%", "motion": "stretches B–O"}, {"frequency_cm-1": 1068, "symmetry": "A1", "relative_intensity": null, "raman_active": true, "kinetic_energy": "B 70%, O 30%", "motion": "stretches B–O"}, {"frequency_cm-1": 1081, "symmetry": "E (⊥ c)", "relative_intensity": 59, "raman_active": true, "kinetic_energy": "B 54%, O 46%", "motion": "stretches B–O"}, {"frequency_cm-1": 1081, "symmetry": "A2", "relative_intensity": null, "raman_active": false, "kinetic_energy": "B 51%, O 49%", "motion": "stretches B–O"}, {"frequency_cm-1": 1108, "symmetry": "E (⊥ c)", "relative_intensity": 5, "raman_active": true, "kinetic_energy": "B 68%, O 32%", "motion": "stretches B–O"}, {"frequency_cm-1": 1136, "symmetry": "B1", "relative_intensity": null, "raman_active": true, "kinetic_energy": "B 77%, O 23%", "motion": "stretches B–O"}]}, "structure": {"cell": {"a": 11.909, "c": 5.828}, "sites": [["Ag", "4a", 0, 0, 0], ["Ag", "8d", 0.4194, 0.25, 0.125], ["B", "8d", 0.9997, 0.25, 0.125], ["B", "16e", 0.1492, 0.6851, 0.4451], ["O", "8d", 0.2448, 0.25, 0.125], ["O", "8d", 0.5944, 0.25, 0.125], ["O", "16e", 0.0694, 0.6685, 0.2531], ["O", "16e", 0.0724, 0.1821, 0.2794]], "relaxed_in": "r²SCAN", "starting_structure": "a guess, made by putting other elements into another crystal's structure, and relaxing or resizing it with learned potentials"}, "ground_state": {"method": "r²SCAN", "program": "dft", "energy_above_hull_meV_per_atom": 0, "magnetic_order": "ferrimagnetic", "kind_of_order_is_decided_in_this_method": false}, "notes_on_the_results": {"notes": ["The Born charges, as means over directions and each element's atoms, are 2.08 for Ag, 2.63 for B and −1.83 for O. A line's dipole needn't follow from the mean Born charges, since their principal values run from 0.93 to 2.72 for Ag, from 2.00 to 3.26 for B and from −2.97 to −0.74 for O.", "The remaining notes are on the crystal's structure and ground state.", "The magnetic order is undecided, since the lowest states are too close to rank with confidence.", "Without a U, the gap in r²SCAN of a compound with moments on an open d shell can be several times too narrow."]}, "run_times": {"this_property": ["r²SCAN finite-difference Γ-point phonons with their ground state (42 atoms, 160 k-points, spin-polarised): 60 min on 16 vCPUs (AMD EPYC).", "r²SCAN single point with Berry-phase polarisation, 65 runs (42 atoms, 7×7×7 k-mesh, spin-polarised): 2.0 to 10 min each on 16 vCPUs, summing to 5.2 h.", "HSE06 single point (42 atoms, 24 k-points, spin-polarised): 2.1 min on 16 vCPUs (AMD EPYC).", "HSE06 DFPT permittivity and Born charges with their ground state (42 atoms, 24 k-points, further k-points of its own for the field's response, spin-polarised): 19 min on 32 vCPUs (Intel Xeon).", "Together these used 111 vCPU-hours."]}}